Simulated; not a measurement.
{"formula": "CaMnF4", "space_group": "P4/nbm", "property": "magnetic ordering temperature, exchange couplings and magnons", "method": {"name": "r²SCAN+U (U = 1.7 eV on Mn) fit to collinear orders' energies, with a classical Monte Carlo", "program": "The DFT code and UppASD 6.0.2", "known_error": "On oxides and fluorides with a U it was mostly too low, and came within a quarter of the measured ordering temperature for 7 of 9 in our first test but only 1 of 11 in a second, where it gave 0.1 to 2 times the measured one, and it was far too high for a ferromagnetic iodide."}, "notes": ["These values belong to the calculated collinear order, which may well not be the real one, and another order would have others.", "The couplings are from the energies of collinear orders, with the relaxed crystal held. 15 runs were made, in cells of up to 24 atoms. The k-meshes have 27 to 54 points.", "The model leaves out anisotropy, which can hold a collinear order against a small gain.", "The Curie–Weiss temperature is much rougher than an ordering temperature, and can have the wrong sign where couplings compete.", "A coupling's neighbours are the number of such pairs that an atom of its first site has, on average.", "With the same couplings, quantum spins S would have mean-field and Curie–Weiss temperatures (S + 1)/S times as large as these classical ones.", "With a U the couplings and magnons may still be too strong. Classical spins order too low, which can hide that in the temperature.", "The remaining notes are on the crystal's structure and ground state.", "In our tests on five chlorides and bromides, the gap in r²SCAN with a U was up to 1.5 eV too narrow. We have tested no fluoride, whose gap may be several eV too narrow.", "r²SCAN+U can choose the wrong magnetic order, or give one to a crystal that really has none."], "caution": "Some of these results are doubtful; see the notes after them.", "structure": {"origin_choice": 2, "cell": {"a": 5.39, "c": 5.301}, "sites": [["Ca", "2a", 0.25, 0.25, 0], ["Mn", "2d", 0.75, 0.25, 0.5], ["F", "8m", 0.0399, 0.9601, 0.251]], "relaxed_in": "r²SCAN+U (U = 1.7 eV on Mn)", "starting_structure": "a calculated one from the Alexandria database"}, "values": {"neel_temperature_K": null, "mean_field_temperature_K": null, "curie_weiss_temperature_K": -13, "model_keeps_the_order": false, "magnon_bandwidth_meV": null, "mean_spins_with_what_they_induce_μB": {"Mn": 5.0}, "chief_couplings": [{"pair": "Mn–Mn", "distance_Å": 3.81, "neighbours": 4, "spins": "opposed", "J_meV": -0.74}, {"pair": "Mn–Mn", "distance_Å": 5.3, "neighbours": 2, "spins": "parallel", "J_meV": -0.03}, {"pair": "Mn–Mn", "distance_Å": 5.39, "neighbours": 4, "spins": "parallel", "J_meV": -0.05}, {"pair": "Mn–Mn", "distance_Å": 6.53, "neighbours": 4, "spins": "opposed", "J_meV": -0.01}, {"pair": "Mn–Mn", "distance_Å": 7.56, "neighbours": 8, "spins": "parallel", "J_meV": 0.0}, {"pair": "Mn–Mn", "distance_Å": 7.62, "neighbours": 4, "spins": "parallel", "J_meV": 0.0}]}, "ground_state": {"method": "r²SCAN+U", "program": "dft", "energy_above_hull_meV_per_atom": 13, "magnetic_order": "antiferromagnetic"}, "notes_on_the_results": {"notes": ["They are fitted to E = −Σ J e·e over pairs of unit vectors, so a positive J favours parallel spins. There are 6 couplings, out to 7.6 Å, which take in those of longer bonds. The fit has no separate term for one bond within that reach, at 6.53 Å, so its coupling is either missing or taken in by others. The fit misses the energies by 0.00 meV per spin, where those energies span 3.0 meV per spin.", "All of one atom's couplings add up to: Mn +2.69 meV. In such a sum each counts as positive where it favours this order. In the model, parallel spins lie 3.0 meV per spin above this order, with the structure held.", "Cooled in UppASD, the model ends in another collinear order, 0.03 meV per spin below this order. That gain is 2.3% of the cooled state's energy. In that state the Mn–Mn pairs at 5.30 Å that are parallel in this order have a mean cosine of −1.00, and the Mn–Mn pairs at 6.53 Å that are opposed in this order have a mean cosine of +1.00.", "In a classical Monte Carlo (UppASD) the cooled state orders at 5.4 K, against 11 K in mean field. Since that state isn't the collinear order that was calculated, neither of its temperatures is given as a value. In one direction its order has next to no stiffness, since its layers or chains are hardly coupled or since couplings cancel, and a lone layer or chain of such spins never quite orders. So the Monte Carlo's figure is only an estimate: the temperature at which the order spreads across the finite sample that was simulated, or across one of its layers. Whether and where the real crystal orders would depend on its anisotropy and on quantum fluctuations, which are left out.", "The remaining notes are on the crystal's structure and ground state.", "The crystal's relaxation moved far from the starting structure.", "The crystal's relaxation began in space group Pnc2 with 12 atoms in the primitive cell, and ended within 0.03 Å of the higher symmetry of space group P4/nbm."]}, "run_times": {"this_property": ["r²SCAN+U single point, 11 runs (spin-polarised): from 12 s (12 atoms, 54 k-points) to 28 s (24 atoms, 3×3×3 k-mesh) on 4 vCPUs (AMD EPYC), summing to 3.8 min.", "r²SCAN+U single point, 4 runs (24 atoms, spin-polarised): from 10 s to 16 s (both of those: 45 k-points) on 16 vCPUs, summing to 49 s.", "UppASD, classical Heisenberg Monte Carlo temperature scan with the model's ground state (2 spins and 26 couplings per cell, supercells of some thousands of spins): 49 s on 16 vCPUs (AMD EPYC).", "Together these used 41 vCPU-minutes."]}}